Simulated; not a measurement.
{"formula": "AgAuCl4", "space_group": "C2/c", "property": "point defect", "of": {"defect": "Cd on Ag's site"}, "method": {"name": "HSE06 supercell at one k-point, with the atoms held where r²SCAN+rVV10 left them after a search in PBEsol, and corrected for its size", "program": "VASP 6.6.1, with our DFT code for the band gap and the permittivities, and pydefect 0.10.1 for the correction"}, "notes": ["Charges from +1 to −1 were calculated, in a supercell of 60 atoms whose images lie 11.8 Å apart. There, at one mean-value k-point, away from Γ, VASP relaxed ten defect structures with PBEsol, and then, with r²SCAN+rVV10, the best at each charge that the defect held. A relaxation stops, often at its first step in the second functional, once it is predicted to gain under 4 meV more in the first or 8 meV in the second, and that gain is counted. One that runs out of steps may have up to 50 meV left. The size correction (after Kumagai and Oba) uses a static permittivity of 5.8 to 8.4 by axis.", "Only the nearest neighbours are listed, so longer bonds may be left out.", "The remaining notes are on the crystal's structure and ground state.", "r²SCAN+rVV10 puts Cu's and Ag's filled d levels too high, so such a compound's gap is typically 1 to 2 eV too narrow, and can close."], "caution": "Some of these results are doubtful; see the notes after them.", "structure": {"cell": {"a": 12.405, "b": 4.024, "c": 13.041, "beta": 117.84}, "sites": [["Ag", "4e", 0, 0.4836, 0.25], ["Au", "4a", 0, 0, 0], ["Cl", "8f", 0.1206, 0.016, 0.4087], ["Cl", "8f", 0.1404, 0.3197, 0.6502]], "relaxed_in": "r²SCAN+rVV10", "starting_structure": "a measured one from the Crystallography Open Database"}, "values": {"host_band_gap_eV": 1.77, "stable_charges": [1, 0], "further_charges_may_be_stable": true, "transition_levels": [{"charges": "+1/0", "above_valence_band_eV": null, "below_conduction_band_eV": null}]}, "ground_state": {"method": "r²SCAN+rVV10", "program": "our DFT code", "energy_above_hull_meV_per_atom": 0, "magnetic_order": "none"}, "notes_on_the_results": {"notes": ["VASP then ran HSE06 on two of the defect's structures and on the perfect cell, with the atoms held. Those are the states that were stable in r²SCAN or might become so, and the hybrid hasn't tested any other charge. The valence-band top is the perfect cell's highest level, moved by r²SCAN's step from its k-point to the true top, and the gap of 1.8 eV is HSE06's by our DFT code. These values leave out spin–orbit coupling, which widens the ground state's gap by 0.03 eV.", "As the Fermi level rises through the gap, the defect's charge goes from +1 to 0. (+1/0) isn't settled: at a charge of 0, the study in r²SCAN, with self-interaction taken out, traps its electron, and the hybrid binds it less than that study does, and by under 0.6 eV if at all, on a structure from that study. It isn't known whether the defect can turn negative.", "Counting from the valence-band top, the study from r²SCAN+rVV10's energies, in the same gap, has (+1/0) at 0.95 eV. That study's energy at a charge of 0 isn't plain r²SCAN's, whose self-interaction tends to spread a carrier. The trapped electron's energy is taken from its orbital, as calculated in the same structure without that carrier. Not all of that study's levels are settled.", "At a charge of +1, it has 6 Cl at 2.63 to 2.70 Å, where Ag had 6 Cl at 2.68 to 2.87 Å.", "With self-interaction taken out, the study in r²SCAN traps an electron 0.82 eV from the conduction-band bottom, at a charge of 0. Methods can differ by half an eV or more on such a carrier, even on one structure.", "At a charge of −1 the extra electrons spread widely from each of the search's usual starting structures that settled in PBEsol, whose conduction band lies too low. A DX centre isn't ruled out.", "These further numbers aren't settled. A state at a charge of 0 isn't counted, since a carrier is bound less than in r²SCAN with its self-interaction taken out. If it is counted, then by HSE06's own states, at +1 and 0, (+1/0) lies 0.51 eV below the conduction-band bottom.", "No starting structure put a second electron into the first one's distortion, so a state with two may lie lower than any here, which would deepen its level or add one."], "on_the_method": {"known_error": "Twenty donors' levels were 0.13 eV from measured ones on average, but the eight deeper than 0.1 eV were 0.3 off and the worst 1.2."}}, "run_times": {"this_property": ["Our DFT code, r²SCAN single point, 2 runs (12 atoms): 18 s (36 k-points) and 40 s (162 k-points) on 4 vCPUs (AMD EPYC).", "Our DFT code, r²SCAN single point with band energies (12 atoms, 108 k-points, bands at 146 k-points): 13 s on 16 vCPUs (AMD EPYC).", "Our DFT code, r²SCAN single point with band energies (12 atoms, 108 k-points, bands at 5 k-points): 27 s on 4 vCPUs (AMD EPYC).", "Our DFT code, HSE06 single point with band energies (12 atoms, 64 k-points, bands at 1 k-point): 3.6 min on 16 vCPUs (Intel Xeon).", "Our DFT code, r²SCAN single point with band energies (12 atoms, 100 k-points, bands at 4 k-points): 12 s on 4 vCPUs (Intel Xeon).", "Our DFT code, r²SCAN DFPT Γ-point phonons, permittivity and Born charges with their ground state (12 atoms, 162 k-points, further k-points of its own for the field's response): 90 s on 16 vCPUs (Intel Xeon).", "pydefect, finite-size charge corrections, 16 runs: 2 to 5 s each on 4 vCPUs, summing to 44 s.", "Its runs, timed or not, include those on the perfect crystal, and the semilocal search for the defect's structures."]}}